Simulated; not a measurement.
{"formula": "PuRhPdAu", "space_group": "Pmmm", "property": "magnetic ground state among collinear orders", "method": {"name": "r²SCAN", "program": "dft", "known_error": "On compounds of Ce, Yb and the actinides in our tests, it told rightly whether a magnet has a net moment or is an antiferromagnet in 29 of 41, and gave moments to 30 of 43 that have no magnetic order."}, "notes": ["The moments are spins alone, and a site's is that within a sphere whose radius is about 0.4 of its atom's shortest bond.", "The values with spin–orbit coupling rest on a further run, with no atom moved and the spins started along c. All the others leave it out. A small change in an actinide's spin doesn't show that the coupling matters little.", "A partly filled 5f shell has several states in r²SCAN, and a calculation can end in one that is up to 0.1 eV per atom above the lowest, with another gap and another ranking of the magnetic orders. In our tests, r²SCAN's volumes for metals with moments on plutonium ran from 6% too small to 10% too large.", "The moments on plutonium are the spins alone, without the orbital moment, which opposes the spin and is usually as large or larger. The real moments on plutonium, and their order, may be quite different, and in many such metals they vanish. With five 5f electrons plutonium's real moment is about 1 μB at most, and with six it is zero, so a larger spin here doesn't mean a larger real moment.", "The fillings of the 5f orbitals in these states weren't compared, so some of the difference between them may not be a coupling of the spins.", "DFT can miss strong correlation in the 5f bands of plutonium, so the real states at the Fermi level may be quite different.", "r²SCAN can give a metal moments that are too large, or that the real one lacks, and can choose the wrong order."], "caution": "Some of these results are doubtful; see the notes after them.", "values": {"magnetic_order": "antiferromagnetic", "kind_of_order_is_decided_in_this_method": true, "net_moment_μB_per_formula_unit": 0.0, "site_moments_μB": {"Pu": [4.46, -4.46], "Rh": [0.19, -0.19]}, "with_spin_orbit": {"sizes_of_spin_moments_μB": {"Pu": 4.2, "Rh": 0.14}}, "without_it_on_the_same_k_points": {"sizes_of_spin_moments_μB": {"Pu": 4.47, "Rh": 0.18}}, "list_of_orders": [{"order": "the ground state's order (spins opposed in none of the Pu–Pu pairs at 3.86 Å, none at 4.16 Å and all at 4.45 Å)", "energy_meV_per_magnetic_atom": -28}, {"order": "spins opposed in all of the Pu–Pu pairs at 3.86 Å, all at 4.16 Å and all at 4.45 Å", "energy_meV_per_magnetic_atom": -14.3}, {"order": "spins opposed in all of the Pu–Pu pairs at 3.86 Å, all at 4.16 Å and none at 4.45 Å", "energy_meV_per_magnetic_atom": -0.8}, {"order": "parallel spins", "energy_meV_per_magnetic_atom": 0}]}, "structure": {"cell": {"a": 3.87, "b": 4.152, "c": 4.443}, "sites": [["Pu", "1a", 0, 0, 0], ["Rh", "1f", 0.5, 0.5, 0], ["Pd", "1d", 0.5, 0, 0.5], ["Au", "1g", 0, 0.5, 0.5]], "relaxed_in": "r²SCAN", "starting_structure": "a calculated one from the Alexandria database"}, "ground_state": {"method": "r²SCAN", "program": "dft", "energy_above_hull_meV_per_atom": 0}, "notes_on_the_results": {"notes": ["By their coarse meshes of k-points, the list's energies can be several meV off.", "Spins are parallel out to 4.15 Å, and opposed in all of the Pu–Pu pairs at 4.44 Å and in none at 5.68 Å. The spins form alternating (001) layers, 4.4 Å apart.", "This is the lowest state found from eight collinear starts. The list's distances and energies, per Pu, are from rougher runs with fewer k-points, on the structure relaxed from parallel spins. With the two compared states relaxed and with the full k-points, this state lies 21 meV per Pu below parallel spins. The list leaves out further states, from +31 up.", "Spin–orbit coupling takes the ground state's density of states at the Fermi level from 0.45 to 0.34 per eV per atom."]}}